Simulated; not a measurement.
{"material": "amorphous SiO₂/largely crystalline HfO₂ with an oxide layer of 75% Ga and 25% Te", "family": "dipole layers between amorphous silica and largely crystalline hafnia", "design": {"dopant": "Te", "codopant": "Ga", "share": 75}, "added_cations_1e14_per_cm2": {"Ga": 5.44, "Te": 1.81}, "method": "Learned potentials made this structure. NEP89 quenched the two films, and PET-MAD relaxed them, and then, with every mass set to 25 u, melted the middle of the stack at 5000 K, held it at 3200 K for 4.5 ps, cooled it to 1400 K in 9 ps and then to 100 K, and relaxed it. r²SCAN at 500 eV (PAW, Γ point, dipole correction) then relaxed it for up to 12 steps, towards 0.12 eV/Å. Atoms tagged 0 stayed where the potentials put them, and those tagged 2 moved as one body. The undoped stacks' and crystalline oxides' values were calculated beforehand in the DFT code, with the same PAW files. A threshold shift is the vacuum step of a blank, which is the same stack with a layer of HfO₂, less this stack's.", "check_against_measurements": "This method missed its check: for six elements, differences between mean shifts were 0.32 V off, where 0.25 was allowed and predicting no change gives 0.44. That supports a large change's direction, and not its size. The other quantities are unchecked. No measured shift was compared for Ga. No measured shift was compared for Te.", "limits": "There is no silicon channel, gate metal or fixed charge, and the layer was put at the interface by hand. The potentials have no explicit long-range electrostatics. PET-MAD's energies favour large dipoles more than r²SCAN's do, so it probably exaggerates differences between layers. The slab's free faces can set its gap. The melt's height is fixed by an assumed volume for each oxide, which the added thickness mostly repeats.", "note": "This is one small glass. Its step scatters from glass to glass by 0.6 to 1.2 V, depending on the layer, so only the mean of many is a prediction. A state's shares are as the DFT code divides it among the atoms, and another division would give other shares.", "zero_of_the_shifts": "The blank only adds HfO₂ to HfO₂, which should shift nothing, yet its vacuum step lies 0.26 ± 0.05 V from that of the stack with no layer, for an unknown cause. So the zero of these shifts is unsure by about that much, and those from the blank were mostly more negative than the measured ones. This layer's mean shift is negative from the blank and positive from the stack with no layer, so the calculation doesn't show which way it moves a threshold.", "threshold_shift_of_all_cells_V": {"mean": -0.071, "standard_error": 0.067, "cells": 128, "mean_from_the_stack_with_no_layer": 0.193}, "r2SCAN": {"vacuum_step_hafnia_less_silica_eV": -0.666, "slab_gap_eV": 3.556, "highest_filled_state_shares": {"O": 0.95, "Si": 0.0, "Hf": 0.04, "Ga": 0.0, "Te": 0.0}, "lowest_empty_state_shares": {"O": 0.45, "Si": 0.01, "Hf": 0.03, "Ga": 0.02, "Te": 0.5}, "threshold_shift_V": -0.878, "largest_force_left_eV_per_angstrom": 0.07, "dopants": {"Ga": {"effective_coordination_number": 4.13, "oxygen_bond_angstrom": 1.872, "share_of_its_oxygens_on_Si": 0.3, "share_of_its_oxygens_on_Hf": 0.7}, "Te": {"effective_coordination_number": 2.99, "oxygen_bond_angstrom": 1.881, "share_of_its_oxygens_on_Si": 0.33, "share_of_its_oxygens_on_Hf": 0.33}}, "Si_O_Si_bridges": 42, "oxygens_on_one_Si": 12, "O_O_bonds": 0}, "structure_from_the_learned_potentials": {"cell_angstrom": [10.5, 10.5, 29.0], "elements": "O Si Si Si O O O Si O O O O O O O Si O O Si Si O O Si O O Si O O Si O Si O Si O Si O O O Si O O O O O Si Si O O O Si O O O O Si O O Si O O O O O Si O Si O Si Si Si O O O O O Hf O Hf O O Hf Hf Hf Hf Hf O O O Hf O O O O Hf O Hf O O O O O O O O O O O O O Hf O Hf Hf O Hf Hf O O O O Hf Hf O O O Hf O O Hf O Hf Hf Hf O O O Hf O O O O Hf O O O O O Ga O Te O O O Ga O Ga O Ga O O Te Ga O O Ga", "tags": "111010100110101011000100100011101000011111101111011010101000010100111010111121111111212121222221221212221222122122211111211122211122221122122121111111111111111111111", "positions_angstrom": [[3.283, 6.199, 11.916], [7.01, 9.36, 10.457], [3.602, 6.631, 13.452], [6.634, 8.382, 7.469], [8.906, 1.137, 11.752], [3.826, 2.789, 8.784], [8.591, 9.279, 10.657], [9.465, 2.589, 8.236], [0.504, 2.255, 7.773], [8.921, 4.602, 13.07], [9.606, 6.896, 10.967], [0.215, 10.23, 7.73], [6.241, 8.317, 11.427], [9.564, 5.928, 6.049], [6.524, 0.34, 10.848], [0.152, 10.073, 6.095], [0.258, 2.841, 12.0], [7.058, 2.841, 10.781], [8.408, 1.641, 5.8], [4.251, 2.934, 7.244], [5.741, 6.997, 7.471], [6.68, 1.598, 13.177], [5.97, 5.375, 7.392], [7.142, 5.053, 6.328], [7.094, 5.381, 11.288], [5.689, 0.572, 6.062], [8.088, 7.968, 6.925], [10.138, 7.206, 8.36], [10.16, 1.798, 10.934], [4.955, 7.509, 13.531], [6.397, 4.263, 10.377], [8.391, 1.663, 7.435], [3.675, 3.075, 10.365], [6.766, 9.087, 8.911], [2.854, 0.858, 6.107], [1.548, 0.157, 5.435], [4.211, 0.313, 5.392], [0.873, 1.006, 10.038], [0.264, 7.175, 9.823], [8.3, 3.07, 16.207], [4.854, 4.062, 10.819], [0.628, 4.756, 17.842], [2.35, 3.916, 10.692], [4.683, 4.481, 6.945], [10.451, 4.135, 12.929], [6.376, 8.009, 13.01], [7.533, 6.902, 13.302], [9.814, 8.893, 12.957], [3.076, 2.492, 6.182], [6.793, 3.334, 16.732], [9.38, 2.604, 9.803], [6.43, 4.784, 8.827], [0.619, 8.654, 10.494], [9.149, 4.119, 7.84], [7.457, 5.314, 12.874], [2.651, 0.53, 7.718], [1.52, 6.184, 9.921], [9.586, 7.378, 6.826], [9.504, 0.503, 5.401], [8.792, 3.213, 5.401], [6.974, 1.133, 5.211], [3.665, 1.669, 11.185], [6.045, 9.573, 6.556], [7.279, 1.512, 11.685], [5.433, 1.809, 7.098], [8.686, 4.574, 6.346], [8.464, 8.091, 15.993], [9.747, 8.486, 11.436], [2.047, 5.401, 11.237], [1.196, 0.878, 8.352], [0.492, 3.703, 14.419], [10.424, 8.464, 5.929], [10.326, 0.009, 18.105], [5.465, 3.127, 15.911], [1.479, 2.579, 19.999], [6.776, 3.688, 19.702], [10.281, 1.273, 21.974], [3.396, 3.889, 19.65], [4.927, 7.876, 20.164], [5.335, 0.38, 15.959], [1.494, 1.334, 18.321], [10.295, 3.963, 19.673], [8.653, 1.051, 17.55], [6.764, 8.865, 19.619], [6.781, 5.052, 23.362], [1.575, 10.37, 19.845], [5.032, 9.004, 23.727], [5.114, 10.23, 19.169], [5.032, 7.636, 22.256], [3.328, 7.803, 18.153], [3.277, 3.801, 21.776], [6.781, 6.52, 21.968], [10.284, 3.801, 21.779], [10.28, 5.05, 23.365], [3.279, 1.272, 21.971], [10.23, 3.763, 16.384], [5.028, 3.755, 23.727], [1.534, 9.0, 23.728], [1.216, 2.152, 16.279], [10.28, 6.52, 21.972], [2.976, 10.496, 17.749], [1.533, 3.754, 23.739], [1.53, 0.943, 23.789], [8.531, 0.947, 23.788], [7.772, 10.197, 18.627], [8.527, 6.198, 23.786], [6.788, 3.799, 21.779], [5.032, 0.945, 23.781], [1.578, 5.117, 20.061], [5.031, 2.386, 22.255], [6.788, 9.049, 21.773], [8.831, 9.382, 14.646], [1.53, 7.635, 22.254], [1.53, 6.197, 23.786], [8.532, 7.637, 22.254], [10.386, 9.068, 19.599], [9.15, 5.634, 16.479], [8.578, 5.1, 19.367], [0.908, 5.306, 12.384], [1.566, 7.859, 20.099], [10.281, 10.297, 23.359], [3.284, 9.265, 19.543], [1.471, 6.772, 16.288], [6.337, 4.552, 13.697], [3.283, 6.521, 21.972], [6.783, 10.301, 23.358], [10.283, 9.05, 21.772], [10.04, 2.549, 18.094], [4.749, 1.068, 17.687], [5.23, 5.064, 19.908], [1.53, 2.388, 22.263], [8.533, 2.39, 22.261], [3.28, 10.297, 23.358], [8.536, 3.755, 23.738], [3.328, 2.48, 18.145], [8.525, 2.667, 20.187], [3.28, 5.05, 23.363], [6.784, 1.272, 21.968], [10.451, 7.599, 18.215], [5.033, 6.197, 23.789], [8.534, 9.004, 23.729], [1.738, 6.421, 18.524], [3.28, 9.049, 21.771], [0.389, 8.922, 15.476], [6.67, 4.651, 17.666], [5.073, 2.578, 20.126], [3.466, 5.332, 18.202], [5.718, 0.444, 14.2], [4.254, 10.279, 13.277], [2.199, 8.412, 15.615], [6.593, 7.247, 18.286], [3.581, 2.67, 13.976], [8.587, 8.124, 20.162], [4.861, 6.514, 18.78], [8.683, 0.505, 15.686], [10.042, 7.298, 16.435], [6.716, 2.172, 17.958], [4.761, 3.97, 14.415], [1.63, 0.86, 13.427], [3.677, 5.452, 14.509], [2.852, 0.205, 12.146], [1.959, 2.314, 14.607], [2.386, 7.703, 13.845], [6.878, 9.352, 13.835], [7.947, 6.024, 17.878]]}, "structure_after_r2SCAN": {"cell_angstrom": [10.5, 10.5, 29.0], "elements": "O Si Si Si O O O Si O O O O O O O Si O O Si Si O O Si O O Si O O Si O Si O Si O Si O O O Si O O O O O Si Si O O O Si O O O O Si O O Si O O O O O Si O Si O Si Si Si O O O O O Hf O Hf O O Hf Hf Hf Hf Hf O O O Hf O O O O Hf O Hf O O O O O O O O O O O O O Hf O Hf Hf O Hf Hf O O O O Hf Hf O O O Hf O O Hf O Hf Hf Hf O O O Hf O O O O Hf O O O O O Ga O Te O O O Ga O Ga O Ga O O Te Ga O O Ga", "tags": "111010100110101011000100100011101000011111101111011010101000010100111010111121111111212121222221221212221222122122211111211122211122221122122121111111111111111111111", "positions_angstrom": [[3.507, 6.254, 11.766], [7.195, 9.386, 10.41], [3.877, 6.596, 13.321], [6.634, 8.382, 7.469], [9.058, 1.167, 11.782], [3.826, 2.789, 8.784], [8.792, 9.343, 10.504], [9.465, 2.589, 8.236], [0.504, 2.255, 7.773], [9.188, 4.623, 13.022], [9.786, 6.963, 10.952], [0.215, 10.23, 7.73], [6.506, 8.328, 11.412], [9.564, 5.928, 6.049], [6.704, 0.356, 10.829], [0.152, 10.073, 6.095], [0.449, 2.871, 11.927], [7.195, 2.844, 10.751], [8.408, 1.641, 5.8], [4.251, 2.934, 7.244], [5.741, 6.997, 7.471], [6.834, 1.633, 13.156], [5.97, 5.375, 7.392], [7.142, 5.053, 6.328], [7.309, 5.375, 11.228], [5.689, 0.572, 6.062], [8.088, 7.968, 6.925], [10.138, 7.206, 8.36], [10.281, 1.82, 10.922], [5.246, 7.442, 13.471], [6.527, 4.265, 10.374], [8.391, 1.663, 7.435], [3.807, 3.068, 10.37], [6.766, 9.087, 8.911], [2.854, 0.858, 6.107], [1.548, 0.157, 5.435], [4.211, 0.313, 5.392], [0.949, 0.997, 10.026], [0.4, 7.177, 9.758], [8.695, 3.039, 16.074], [5.0, 4.028, 10.848], [1.044, 4.724, 17.733], [2.507, 3.936, 10.702], [4.683, 4.481, 6.945], [10.715, 4.157, 12.878], [6.653, 8.01, 12.987], [7.838, 6.923, 13.234], [10.075, 9.019, 12.821], [3.076, 2.492, 6.182], [7.184, 3.308, 16.59], [9.458, 2.601, 9.801], [6.43, 4.784, 8.827], [0.809, 8.673, 10.347], [9.149, 4.119, 7.84], [7.737, 5.337, 12.806], [2.651, 0.53, 7.718], [1.65, 6.176, 9.834], [9.586, 7.378, 6.826], [9.504, 0.503, 5.401], [8.792, 3.213, 5.401], [6.974, 1.133, 5.211], [3.818, 1.644, 11.149], [6.045, 9.573, 6.556], [7.437, 1.534, 11.674], [5.433, 1.809, 7.098], [8.686, 4.574, 6.346], [8.84, 8.036, 15.914], [9.952, 8.574, 11.318], [2.235, 5.449, 11.166], [1.196, 0.878, 8.352], [0.832, 3.692, 14.324], [10.424, 8.464, 5.929], [10.696, -0.021, 18.057], [5.845, 3.095, 15.786], [1.891, 2.524, 19.886], [7.218, 3.653, 19.573], [10.73, 1.204, 21.849], [3.832, 3.848, 19.532], [5.365, 7.799, 20.039], [5.725, 0.343, 15.96], [1.905, 1.273, 18.232], [10.723, 3.915, 19.558], [9.043, 1.022, 17.461], [7.184, 8.816, 19.493], [7.23, 4.983, 23.238], [2.001, 10.314, 19.749], [5.482, 8.935, 23.602], [5.511, 10.187, 19.158], [5.482, 7.567, 22.132], [3.762, 7.756, 18.024], [3.726, 3.733, 21.652], [7.23, 6.451, 21.843], [10.734, 3.732, 21.655], [10.73, 4.982, 23.241], [3.728, 1.203, 21.847], [10.619, 3.726, 16.299], [5.478, 3.686, 23.602], [1.983, 8.932, 23.604], [1.591, 2.103, 16.18], [10.729, 6.451, 21.848], [3.401, 10.46, 17.675], [1.982, 3.685, 23.614], [1.98, 0.874, 23.664], [8.98, 0.878, 23.663], [8.066, 10.174, 18.433], [8.977, 6.13, 23.661], [7.237, 3.73, 21.655], [5.481, 0.876, 23.656], [2.029, 5.068, 19.937], [5.481, 2.317, 22.131], [7.238, 8.98, 21.649], [9.132, 9.35, 14.573], [1.98, 7.566, 22.129], [1.979, 6.128, 23.662], [8.981, 7.569, 22.13], [10.833, 9.002, 19.495], [9.575, 5.598, 16.35], [8.996, 5.047, 19.215], [1.124, 5.372, 12.337], [2.009, 7.794, 19.975], [10.73, 10.229, 23.235], [3.709, 9.201, 19.442], [1.891, 6.758, 16.162], [6.623, 4.588, 13.637], [3.732, 6.452, 21.847], [7.233, 10.232, 23.234], [10.732, 8.981, 21.648], [10.441, 2.521, 17.987], [5.174, 1.043, 17.696], [5.67, 5.012, 19.78], [1.98, 2.319, 22.138], [8.982, 2.321, 22.136], [3.73, 10.228, 23.234], [8.986, 3.686, 23.613], [3.729, 2.442, 18.05], [8.958, 2.608, 20.057], [3.729, 4.981, 23.239], [7.234, 1.203, 21.844], [10.896, 7.567, 18.082], [5.482, 6.128, 23.664], [8.984, 8.935, 23.605], [2.173, 6.367, 18.396], [3.73, 8.98, 21.647], [0.752, 8.877, 15.345], [7.072, 4.636, 17.508], [5.518, 2.51, 19.98], [3.904, 5.282, 18.075], [5.952, 0.442, 14.191], [4.495, 10.247, 13.261], [2.56, 8.4, 15.493], [7.011, 7.212, 18.153], [3.924, 2.588, 13.895], [9.019, 8.106, 20.021], [5.293, 6.465, 18.64], [9.085, 0.467, 15.598], [10.447, 7.265, 16.314], [7.129, 2.172, 17.84], [5.073, 3.923, 14.319], [1.892, 0.845, 13.335], [3.919, 5.366, 14.318], [3.112, 0.15, 12.102], [2.288, 2.281, 14.507], [2.695, 7.692, 13.735], [7.143, 9.347, 13.82], [8.351, 5.99, 17.729]]}, "run_times": ["melt and quench of 2 cells with the learned potential PET-MAD, 64 runs (165 atoms): 2,039 to 6,008 s each on 4 vCPUs (AMD EPYC, Intel Xeon).", "r²SCAN relaxation, 128 runs (165 atoms): 120 to 684 s each on 16 vCPUs (AMD EPYC, Intel Xeon).", "HSE06 single point, 4 runs (165 atoms): 611 to 783 s each on 16 vCPUs (AMD EPYC)."]}